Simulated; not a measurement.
{"molecule": "CuCl(PMe3)", "what": "The cross section and rate for the ionisation of chloro(trimethylphosphine)copper by electrons, with its polarisability, in the gas", "formula": "C3H9ClCuP", "ligands": {"PMe3": "trimethylphosphine"}, "about": "Each species is calculated as one molecule in vacuum, in its lowest form found. Molecules are chosen to fill series, and some have never been made.", "series": ["The ions of MCl(PMe3), in the gas", "The ions of Cu(PMe3)X, in the gas", "The ions of CuClL (L neutral), in the gas"], "method": {"structure": "The lowest form found of the neutral, a singlet, from starts that the learned potential OrbMol-v2 proposed. It was relaxed in ωB97X-D3(BJ), in PySCF.", "cross_section": "The binary-encounter-Bethe (BEB) model of Kim and Rudd (Phys. Rev. A 50, 3954), a formula with no fitted constant, on the binding and kinetic energies of Hartree–Fock orbitals from PySCF 2.15.1. Those are in def2-TZVP. The level with the largest share (82%) of the orbital that ωB97X-D3(BJ)'s ion lacks is moved to ωB97M-V's vertical ionisation energy, as is any that lies above that, and the others keep Hartree–Fock's energies, which are often too deep. The rates depend strongly on those levels, so they're rougher than the peak. It's the total over all the ions that a collision gives, but leaves out excitation followed by autoionisation. Orbitals of like energies are listed together. Atoms beyond Ne have that basis uncontracted, and SBKJC core potentials, after Huo and Kim (Chem. Phys. Lett. 319, 576). Ionisation from those cores is left out.", "on_G₀W₀'s_levels": "The same sum, on ωB97X-D3(BJ)'s orbitals in that basis, with their binding energies from PySCF's G₀W₀ (density-fitted, by analytic continuation), and with no level moved. Each estimates a band of the photoelectron spectrum, without spin–orbit coupling, though beyond about 20 eV a real band often breaks up into satellites. Levels that DFT puts deeper than 40 eV only keep DFT's energies, and are marked so. A level's make-up is Löwdin's, in the free atoms' orbitals.", "dipole_and_polarisability": "ωB97M-V without its VV10 term, in PySCF, with all electrons in x2c-TZVPPall and diffuse functions. The polarisability is the electronic part alone, from the dipole in small static fields."}, "checks_against_measurements": ["On 1 measured peak cross section of a transition metal's compound, BEB on Hartree–Fock's levels is off by 0.30 Å² (2.0%), but that is too few to judge. BEB on G₀W₀'s levels is off by 9.7%.", "The rates, and the cross sections away from the peak, aren't checked.", "On 23 measured first photoelectron bands of transition metals' compounds (mostly closed shells), G₀W₀ is off by a mean of 0.25 eV (2.6%) and at most 0.7 eV, which passes the limit of 5% that was set beforehand. Their deeper levels aren't checked.", "On 16 measured polarisabilities (of hydrides, halides, three metallocenes and OsO4), ωB97M-V is off by a mean of 0.31 Å³ (3.6%), which passes the limit of 6% that was set beforehand, as do its trends. It had no case like this one, so this counts as unchecked."], "doubts": ["Some of these results are doubtful; see the notes after them."], "vertical_ionisation_energy_eV": {"ωB97M-V": 8.81, "PBE0-D3(BJ)": 8.61, "r²SCAN-D4": 8.52, "B2GP-PLYP-D3(BJ)": 9.51, "CCSD(T)": 9.11}, "Hartree–Fock_orbitals_[binding_eV,kinetic_eV,electrons]": [[9.7, 38.8, 4, "moved to the ionisation energy"], [10.2, 85.9, 2], [10.8, 40.5, 2], [13.4, 157.2, 4], [13.5, 256.8, 4], [14.1, 105.1, 4], [14.1, 152.4, 2], [15.7, 27.6, 2], [16.2, 27.8, 4], [17.0, 25.0, 4], [17.5, 23.6, 2], [20.9, 23.8, 2], [26.3, 15.8, 2], [26.6, 33.6, 4], [29.2, 24.7, 2], [92.0, 137.4, 6], [140.7, 72.2, 2], [306.5, 435.9, 6]], "BEB_cross_section_Å²": {"10 eV": 0.379, "12 eV": 1.25, "15 eV": 2.72, "20 eV": 5.92, "30 eV": 11.1, "50 eV": 15.8, "70 eV": 17.1, "100 eV": 17.0, "200 eV": 14.2, "500 eV": 8.8, "1000 eV": 5.49}, "its_peak": {"eV": 82, "Å²": 17.2}, "BEB_rate_coefficient_for_Maxwellian_electrons_m³_per_s": {"kT = 2 eV": {"value": 6e-16, "with_the_methods'_highest_and_lowest_ionisation_energies": [4.3e-16, 7e-16]}, "kT = 3 eV": {"value": 4e-15, "with_the_methods'_highest_and_lowest_ionisation_energies": [3.3e-15, 4.5e-15]}, "kT = 5 eV": {"value": 2.3e-14, "with_the_methods'_highest_and_lowest_ionisation_energies": [2.1e-14, 2.5e-14]}, "kT = 10 eV": {"value": 1.2e-13, "with_the_methods'_highest_and_lowest_ionisation_energies": [1.1e-13, 1.2e-13]}}, "on_G₀W₀'s_levels": {"G₀W₀_levels_[binding_eV,kinetic_eV,electrons,make-up]": [[8.8, 151.9, 2, "52% Cu 3d, 22% Cl 3p"], [9.0, 79.4, 4, "77% Cl 3p, 20% Cu 3d"], [9.7, 260.3, 4, "100% Cu 3d"], [10.3, 33.3, 2, "47% Cl 3p, 31% P 3p"], [10.3, 189.5, 4, "75% Cu 3d, 21% Cl 3p"], [12.1, 94.7, 2, "35% Cu 3d, 21% Cl 3p"], [13.0, 33.7, 4, "59% C 2p"], [14.8, 28.3, 2, "59% C 2p, 39% H 1s"], [15.2, 27.4, 4, "59% C 2p, 35% H 1s"], [15.9, 24.7, 4, "58% C 2p, 29% H 1s"], [16.4, 23.1, 2, "55% C 2p, 28% H 1s"], [19.0, 24.2, 2, "37% C 2p, 28% P 3s"], [22.2, 15.9, 2, "93% Cl 3s"], [23.5, 34.5, 4, "52% C 2s, 35% H 1s"], [25.4, 24.2, 2, "41% C 2s, 25% P 3s"], [78.8, 137.2, 6, "100% Cu 3p", "DFT's"], [122.6, 72.0, 2, "99% Cu 3s", "DFT's"], [280.4, 435.5, 6, "99% C 1s", "DFT's"]], "BEB_cross_section_Å²": {"10 eV": 0.263, "12 eV": 1.18, "15 eV": 2.94, "20 eV": 6.87, "30 eV": 12.9, "50 eV": 18.1, "70 eV": 19.5, "100 eV": 19.3, "200 eV": 16.1, "500 eV": 10.1, "1000 eV": 6.29}, "its_peak": {"eV": 81, "Å²": 19.6}, "BEB_rate_coefficient_for_Maxwellian_electrons_m³_per_s": {"kT = 2 eV": 5.9e-16, "kT = 3 eV": 4.3e-15, "kT = 5 eV": 2.6e-14, "kT = 10 eV": 1.3e-13}, "agreement": "Its first level, at 8.84 eV, is within 1% of ωB97M-V's vertical ionisation energy without its spin–orbit shift. Its peak is 14% above that on Hartree–Fock's levels, and its rate at kT = 3 eV is 6% above theirs."}, "in_ωB97M-V": {"dipole_moment_D": 9.27, "mean_polarisability_Å³": 15.3}, "atoms_in_ωB97X-D3(BJ)_Å": "Cu 0.000 0.000 0.000; Cl 0.525 -1.925 0.677; C 0.817 2.909 -1.494; P -0.535 1.985 -0.704; C -1.130 3.127 0.581; C -1.859 2.030 -1.950; H 0.479 3.903 -1.827; H 1.644 3.027 -0.780; H 1.190 2.343 -2.358; H -1.380 4.110 0.154; H -2.022 2.702 1.063; H -0.353 3.250 1.349; H -2.769 1.577 -1.533; H -2.076 3.063 -2.263; H -1.555 1.440 -2.827", "notes_on_the_results": {"doubts": ["The double hybrid lies 0.70 eV outside the other functionals' range for the vertical ionisation energy. Either side may be wrong, as where one determinant describes a species badly.", "In B2GP-PLYP-D3(BJ), CuCl(PMe3)⁺ at the neutral's structure slid away from the electronic state that it started in."]}, "run_times": ["ωB97X-D3(BJ) relaxations of a neutral species, with its vibrations, and its single points in four functionals and with spin–orbit coupling, and its ions at that structure, its Hartree–Fock orbitals and its dipole in small fields, in PySCF (15 atoms): 884 s on 8 vCPUs (AMD EPYC).", "ωB97X-D3(BJ) single points of a neutral and its cation, with the neutral's Hartree–Fock orbitals and G0W0 levels, in PySCF (15 atoms): 221 s on 4 vCPUs (Intel Xeon)."]}